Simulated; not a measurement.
{"formula": "BaAs2Te2Se6", "space_group": "P-1", "property": "Bader charges", "method": {"name": "r²SCAN+rVV10, with Bader's analysis of the density", "program": "our DFT code", "known_error": "In our tests on over 100 crystals, our DFT code's and VASP's mean charges of an element differed by 0.01 e in the median, and by about 0.3 e at most, in perchlorates, where our DFT code's match a calculation with all the electrons."}, "notes": ["Sites are numbered by element in the order of the structure's list, and are given only where an element's atoms differ by 0.05 e or more.", "A Bader charge is not an oxidation state: in a salt it's usually smaller, and in an alloy it also counts how the atoms share the space.", "Our own script averages the atoms' charges, and gives any maximum of the density on a bond between two like atoms of a non-metal or metalloid to those atoms.", "The values leave out spin–orbit coupling.", "The remaining notes are on the crystal's structure and ground state.", "Without spin–orbit coupling, a narrow gap in r²SCAN+rVV10 of a compound of Sb, Te, Hg or Tl can be too wide as well as too narrow."], "values": {"mean_charges_e": {"Ba": 1.5, "As": 0.54, "Te": 0.42, "Se": -0.57}, "charges_of_unlike_sites_e": {"Se1": -0.52, "Se2": -0.52, "Se3": -0.68}, "mean_basin_volumes_Å3": {"Ba": 28.4, "As": 22.5, "Te": 28.7, "Se": 33.4}}, "structure": {"cell": {"a": 5.601, "b": 7.254, "c": 8.718, "alpha": 86.88, "beta": 70.73, "gamma": 87.36}, "sites": [["Ba", "1a", 0, 0, 0], ["As", "2i", 0.4327, 0.5861, 0.2053], ["Te", "2i", 0.3123, 0.9365, 0.3637], ["Se", "2i", -0.0019, 0.6755, 0.311], ["Se", "2i", 0.3325, 0.7964, 0.6333], ["Se", "2i", 0.4301, 0.264, 0.0625]], "relaxed_in": "r²SCAN+rVV10", "starting_structure": "a calculated one from the Alexandria database"}, "ground_state": {"method": "r²SCAN+rVV10", "program": "our DFT code", "energy_above_hull_meV_per_atom": 110, "magnetic_order": "none"}, "run_times": {"this_property": ["Our DFT code, r²SCAN+rVV10 single point with Bader charges (11 atoms, 140 k-points): 19 s on 16 vCPUs (AMD EPYC)."]}}